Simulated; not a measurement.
{"material": "TiSi₂ on GaAs(001)", "family": "semiconductors under one contact", "design": {"semiconductor": "GaAs", "face": "(001)", "contact": "TiSi2"}, "name": "TiSi₂ on GaAs(001)", "semiconductor": "GaAs", "semiconductor_face": "(001)", "contact": "TiSi2", "contact_structure": "C54", "contact_space_group": "Fddd", "spin": "none, so any magnetic order is left out", "terminating_element": null, "segregated_element": null, "method": "Periodic cells of alternating semiconductor and contact, each with two interfaces and its own orientation of the contact, which takes the strain. The learned potential PET-MAD chose each cell's endings and arrangement. Our DFT code then relaxed all but the semiconductor's middle in r²SCAN (PAW, 480 eV). A barrier joins r²SCAN's Fermi level to the bulk's HSE06 band edges through the electrostatic potential in that middle, with spin–orbit coupling in the valence edge. It and the interface energy are means of the cell's two interfaces. The interface energy is against the bulk semiconductor and the strained contact, whose strain energy is the learned potential's, at the chemical potentials given, and against the pure element for any added atoms. A relaxation has settled once its forces are under 0.12 eV/Å and the next step promises under 0.03 eV, or once they are under 0.35 eV/Å and two steps have gained under 0.03 eV.", "check_against_measurements": {"summary": "The calculated electron barriers were compared with 84 published values, for cleanly laid metals and a few silicides on 16 semiconductors, and their difference between two semiconductors under one contact was 0.42 eV off (root mean square), or 0.38 eV without two partly finished cases. Diamond, SiC, GaN and ZnO were then set aside, as their barriers had been 0.6 to 1.2 eV off in separate checks of changing the contact, and on the other eleven it was 0.30 eV off, against 0.58 eV for predicting none, with barriers that were 0.16 eV too low on average, and nearly 0.4 eV on ZnS, ZnTe and CdTe. The difference between two contacts on one III–V crystal was worse than predicting none, and so was that between two nitrides or other such compounds on Si or Ge. On Ge, counting a later comparison, six of the seven contacts that were calculated under 0.35 eV measure 0.49 to 0.60. The ordered alloys, InAs, GaSb, AlSb, AlP, BP, BAs, BeTe, CdSe, the polar faces of CdS, compound contacts on any of these but Si and Ge, hole barriers, interface energies and the effect of changing the face are unchecked.", "properties": {"electron barrier": {"bar": "missed, with an error in a change of 0.42 eV, against a bar of 0.40 and 1.50 for predicting no change, once two partly finished cases are counted", "least_change_taken_as_resolved": "0.45 eV"}}, "failed": {"a barrier's change between two contacts on one III–V crystal": "an error in a change of 0.22 eV, against a bar of 0.40 and 0.17 for predicting no change", "a barrier's change between two nitrides or other such compounds on Si or Ge": "an error in a change of 0.36 eV, against a bar of 0.40 and 0.26 for predicting no change"}}, "notes": ["arsenic's chemical potential is against its layers as r²SCAN relaxed them, which lie much further apart than in grey arsenic", "every interface is clean and at 0 K; the search lets the outer 3 to 4 Å of each crystal mix, which for a reactive metal can take up most or all of the contact, as that may be only 11 Å thick", "the search is short and can miss the lowest arrangement, and the barriers have no image lowering or band bending", "the k-mesh is shifted to leave out the zone's centre, so states at a band's very edge aren't sampled; a negative barrier means that the Fermi level lies in the band, and its size is rough", "VASP supplied the band edges' small steps from the k-mesh to the true extrema, and the spin–orbit shift"], "caution": "Some of these results are doubtful; see the notes after them.", "electron_barrier_eV": 0.56, "hole_barrier_eV": 0.67, "hse06_band_gap_eV": 1.23, "interface_energy_J_per_m2": 1.31, "values_are": "means over the cells", "cells_without_a_result": 0, "barrier_standard_error_eV": 0.1, "barrier_standard_error_is": "from these cells' scatter", "chemical_potentials_against_the_elements_eV": {"Ga": -0.45, "As": -0.45, "Ti": -0.79, "Si": -0.4}, "cells": [{"contact_face": "(111)", "contact_strains_percent": [5.8, 1.1], "area_angstrom2": 96.5, "formula": "As54Ga48Si53Ti34", "electron_barrier_eV": 0.42, "hole_barrier_eV": 0.8, "interface_energy_J_per_m2": 1.0, "k_mesh": [4, 2, 1], "largest_force_eV_per_angstrom": 0.09, "relaxation_settled": true, "thickest_mixed_layer_angstrom": 0.7, "contact_atoms": 87, "contact_atoms_over_3.6_angstrom_from_the_semiconductors": 54, "structure_from_the_learned_potential": {"lattice_angstrom": [[8.019, 0.0, 0.0], [0.0, 12.029, 0.0], [0.228, -4.849, 37.804]], "species": ["Si", "Si", "Si", "Si", "Si", "Si", "Si", "Si", "Si", "Si", "Si", "Si", "Ti", "Ti", "Ti", "Ti", "Si", "Ti", "Ti", "Si", "Ti", "Ti", "As", "Ti", "As", "As", "As", "As", "As", "Ga", "Ga", "Ga", "Ga", "Ga", "Ga", "As", "As", "As", "As", "As", "As", "Ga", "Ga", "Ga", "Ga", "Ga", "Ga", "As", "As", "As", "As", "As", "As", "Ga", "Ga", "Ga", "Ga", "Ga", "Ga", "As", "As", "As", "As", "As", "As", "Ga", "Ga", "Ga", "Ga", "Ga", "Ga", "As", "As", "As", "As", "As", "As", "Ga", "Ga", "Ga", "Ga", "Ga", "Ga", "As", "As", "As", "As", "As", "As", "Ga", "Ga", "Ga", "Ga", "Ga", "Ga", "As", "As", "As", "As", "As", "As", "Ga", "Ga", "Ga", "Ga", "Ga", "Ga", "As", "As", "As", "As", "As", "As", "Ga", "Ga", "Ga", "Ga", "Ga", "Ga", "As", "As", "As", "As", "As", "Ti", "As", "Si", "Si", "Ti", "Ti", "Ti", "Ti", "Si", "Ti", "Ti", "Ti", "Ti", "Si", "Si", "Si", "Si", "Si", "Si", "Si", "Si", "Si", "Si", "Si", "Si", "Si", "Si", "Si", "Si", "Ti", "Ti", "Ti", "Ti", "Ti", "Ti", "Ti", "Ti", "Si", "Si", "Si", "Si", "Si", "Si", "Si", "Si", "Si", "Si", "Si", "Si", "Si", "Si", "Si", "Si", "Ti", "Ti", "Ti", "Ti", "Ti", "Ti", "Ti", "Ti", "Si", "Si", "Si", "Si"], "cartesian_positions_angstrom": [[7.754, 11.569, -15.34], [3.694, 2.537, -15.264], [3.616, 8.573, -15.259], [7.783, 5.507, -15.163], [5.986, 9.85, -15.203], [1.997, 0.712, -15.077], [6.05, 3.619, -15.021], [2.064, 6.584, -14.84], [1.264, 9.608, -14.099], [5.482, 6.345, -14.06], [1.282, 3.673, -14.066], [5.203, 0.647, -14.013], [3.572, 10.719, -13.807], [7.628, 1.595, -13.814], [3.724, 4.57, -13.709], [7.724, 7.677, -13.59], [5.282, 8.575, -13.295], [6.74, 10.71, -12.974], [6.975, 4.411, -12.822], [1.162, 11.656, -12.836], [2.778, 1.664, -12.805], [2.907, 7.768, -12.786], [5.139, 2.583, -12.321], [1.82, 4.178, -11.556], [0.071, 6.207, -11.403], [0.102, 2.298, -11.404], [4.046, 9.84, -11.416], [3.922, 5.858, -11.385], [0.17, 9.646, -11.275], [2.349, 1.908, -10.127], [6.079, 2.037, -10.008], [6.003, 5.969, -9.975], [6.066, 9.938, -9.93], [2.144, 10.036, -9.84], [2.014, 6.156, -9.76], [5.984, -0.002, -8.622], [1.985, 3.951, -8.584], [6.006, 7.957, -8.516], [6.002, 3.985, -8.541], [2.007, 0.054, -8.533], [2.039, 8.086, -8.368], [7.98, 0.022, -7.139], [3.996, 4.014, -7.124], [8.002, 3.981, -7.118], [4.016, 0.014, -7.111], [7.986, 8.004, -7.056], [4.062, 8.003, -7.019], [4.01, 2.013, -5.694], [4.013, 5.988, -5.663], [4.021, 10.042, -5.676], [8.014, 1.996, -5.688], [8.022, 5.986, -5.682], [8.01, 10.041, -5.697], [6.015, 10.024, -4.253], [6.015, 2.005, -4.253], [6.015, 6.015, -4.253], [2.005, 10.024, -4.253], [2.005, 2.005, -4.253], [2.005, 6.015, -4.253], [6.015, 0.0, -2.835], [6.015, 4.01, -2.835], [6.015, 8.019, -2.835], [2.005, 12.029, -2.835], [2.005, 4.01, -2.835], [2.005, 8.019, -2.835], [0.0, 8.019, -1.418], [0.0, 0.0, -1.418], [0.0, 4.01, -1.418], [4.01, 8.019, -1.418], [4.01, 0.0, -1.418], [4.01, 4.01, -1.418], [0.0, 10.024, 0.0], [0.0, 2.005, 0.0], [0.0, 6.015, 0.0], [4.01, 10.024, 0.0], [4.01, 2.005, 0.0], [4.01, 6.015, 0.0], [2.005, 6.015, 1.418], [2.005, 10.024, 1.418], [2.005, 2.005, 1.418], [6.015, 6.015, 1.418], [6.015, 10.024, 1.418], [6.015, 2.005, 1.418], [2.005, 8.019, 2.835], [2.005, 12.029, 2.835], [2.005, 4.01, 2.835], [6.015, 8.019, 2.835], [6.015, 12.029, 2.835], [6.015, 4.01, 2.835], [4.01, 4.01, 4.253], [4.01, 8.019, 4.253], [4.01, 0.0, 4.253], [8.019, 4.01, 4.253], [8.019, 8.019, 4.253], [8.019, 0.0, 4.253], [3.997, 6.047, 5.693], [4.006, 10.006, 5.683], [4.02, 1.999, 5.662], [7.98, 6.035, 5.692], [8.018, 10.025, 5.7], [8.059, 1.977, 5.658], [6.047, 2.021, 7.024], [2.029, 2.001, 7.092], [1.974, 6.08, 7.089], [5.998, 9.966, 7.109], [2.013, 9.972, 7.114], [5.981, 6.077, 7.146], [2.001, 4.032, 8.427], [6.035, 3.994, 8.436], [6.053, 12.026, 8.452], [2.214, 11.985, 8.532], [1.868, 8.048, 8.618], [5.953, 8.071, 8.689], [0.093, 11.997, 9.71], [4.015, 3.891, 9.768], [0.015, 4.173, 9.827], [3.858, 8.064, 10.033], [4.261, 12.017, 10.116], [7.928, 8.114, 10.213], [0.149, 2.034, 10.989], [4.071, 5.86, 11.112], [7.861, 5.967, 11.554], [3.744, 2.171, 11.575], [7.79, 10.479, 11.642], [2.179, 12.002, 11.706], [3.601, 9.729, 11.881], [3.006, 4.639, 12.924], [6.975, 1.522, 12.957], [5.379, 11.517, 12.992], [1.365, 8.66, 12.99], [1.48, 2.495, 13.08], [5.538, 5.569, 13.096], [7.018, 7.639, 13.348], [4.642, 2.596, 13.961], [0.681, 5.554, 13.984], [4.652, 8.591, 14.0], [0.568, 11.612, 14.012], [3.024, 0.476, 14.208], [7.034, 3.589, 14.213], [2.997, 6.681, 14.227], [6.889, 9.784, 14.357], [2.208, 9.622, 15.125], [6.226, 0.495, 15.244], [2.274, 3.499, 15.275], [6.3, 6.422, 15.349], [4.512, 10.709, 15.427], [0.643, 7.662, 15.464], [4.54, 4.659, 15.501], [0.553, 1.649, 15.505], [7.795, 10.68, 16.448], [3.783, 7.676, 16.392], [7.838, 4.606, 16.412], [3.778, 1.635, 16.363], [6.183, 8.637, 16.683], [2.189, 5.65, 16.679], [6.198, 2.623, 16.693], [2.177, 11.649, 16.687], [1.476, 2.641, 17.68], [5.46, 11.686, 17.653], [1.459, 8.7, 17.629], [5.482, 5.65, 17.685], [7.869, 0.635, 17.98], [3.868, 9.655, 17.935], [7.904, 6.643, 17.932], [3.885, 3.599, 17.954], [7.095, 9.639, 18.876], [3.084, 6.626, 18.87], [7.111, 3.586, 18.894], [3.099, 0.607, 18.88], [1.39, 10.767, 19.151], [5.382, 7.774, 19.121], [1.39, 4.737, 19.133], [5.41, 1.734, 19.162], [0.605, 7.76, 20.026], [4.6, 4.72, 20.052], [0.618, 1.715, 20.106], [4.629, 10.744, 20.061], [7.021, 5.721, 20.294], [3.03, 2.672, 20.396], [7.044, 11.724, 20.389], [3.016, 8.729, 20.344], [2.314, 11.771, 21.341], [6.306, 8.732, 21.318], [2.285, 5.721, 21.31], [6.318, 2.722, 21.368], [0.728, 9.716, 21.606], [4.655, 6.752, 21.569], [0.685, 3.689, 21.635], [4.708, 0.693, 21.627]]}, "structure_relaxed_in_r2scan": {"lattice_angstrom": [[8.019, 0.0, 0.0], [0.0, 12.029, 0.0], [0.193, -4.893, 37.832]], "species": ["Si", "Si", "Si", "Si", "Si", "Si", "Si", "Si", "Si", "Si", "Si", "Si", "Ti", "Ti", "Ti", "Ti", "Si", "Ti", "Ti", "Si", "Ti", "Ti", "As", "Ti", "As", "As", "As", "As", "As", "Ga", "Ga", "Ga", "Ga", "Ga", "Ga", "As", "As", "As", "As", "As", "As", "Ga", "Ga", "Ga", "Ga", "Ga", "Ga", "As", "As", "As", "As", "As", "As", "Ga", "Ga", "Ga", "Ga", "Ga", "Ga", "As", "As", "As", "As", "As", "As", "Ga", "Ga", "Ga", "Ga", "Ga", "Ga", "As", "As", "As", "As", "As", "As", "Ga", "Ga", "Ga", "Ga", "Ga", "Ga", "As", "As", "As", "As", "As", "As", "Ga", "Ga", "Ga", "Ga", "Ga", "Ga", "As", "As", "As", "As", "As", "As", "Ga", "Ga", "Ga", "Ga", "Ga", "Ga", "As", "As", "As", "As", "As", "As", "Ga", "Ga", "Ga", "Ga", "Ga", "Ga", "As", "As", "As", "As", "As", "Ti", "As", "Si", "Si", "Ti", "Ti", "Ti", "Ti", "Si", "Ti", "Ti", "Ti", "Ti", "Si", "Si", "Si", "Si", "Si", "Si", "Si", "Si", "Si", "Si", "Si", "Si", "Si", "Si", "Si", "Si", "Ti", "Ti", "Ti", "Ti", "Ti", "Ti", "Ti", "Ti", "Si", "Si", "Si", "Si", "Si", "Si", "Si", "Si", "Si", "Si", "Si", "Si", "Si", "Si", "Si", "Si", "Ti", "Ti", "Ti", "Ti", "Ti", "Ti", "Ti", "Ti", "Si", "Si", "Si", "Si"], "cartesian_positions_angstrom": [[7.784, 11.609, -15.336], [3.715, 2.55, -15.28], [3.603, 8.636, -15.26], [7.807, 5.545, -15.183], [6.038, 9.855, -15.205], [2.009, 0.715, -15.081], [6.077, 3.636, -15.035], [2.09, 6.587, -14.823], [1.29, 9.629, -14.105], [5.552, 6.322, -14.078], [1.289, 3.745, -14.112], [5.233, 0.665, -13.974], [3.582, 10.762, -13.798], [7.65, 1.626, -13.811], [3.755, 4.571, -13.698], [7.719, 7.719, -13.594], [5.266, 8.564, -13.335], [6.77, 10.718, -12.967], [7.03, 4.397, -12.821], [1.167, 11.65, -12.779], [2.782, 1.67, -12.824], [2.912, 7.808, -12.773], [5.137, 2.611, -12.309], [1.745, 4.102, -11.613], [0.058, 6.224, -11.388], [0.067, 2.244, -11.368], [4.073, 9.848, -11.42], [3.883, 5.851, -11.378], [0.177, 9.657, -11.241], [2.37, 1.889, -10.112], [6.039, 2.032, -9.999], [5.976, 5.98, -9.996], [6.09, 9.937, -9.933], [2.16, 10.014, -9.842], [2.002, 6.139, -9.769], [5.974, -0.013, -8.598], [1.959, 3.942, -8.58], [5.998, 7.957, -8.505], [5.982, 4.001, -8.525], [2.012, 0.043, -8.523], [2.033, 8.069, -8.359], [7.977, 0.022, -7.141], [3.97, 4.015, -7.133], [7.992, 3.974, -7.119], [4.014, 0.007, -7.102], [7.98, 8.003, -7.056], [4.058, 8.001, -7.017], [4.005, 2.015, -5.684], [4.009, 5.984, -5.655], [4.018, 10.04, -5.662], [8.014, 1.994, -5.674], [8.02, 5.981, -5.674], [8.009, 10.043, -5.689], [6.015, 10.024, -4.253], [6.015, 2.005, -4.253], [6.015, 6.015, -4.253], [2.005, 10.024, -4.253], [2.005, 2.005, -4.253], [2.005, 6.015, -4.253], [6.015, 0.0, -2.835], [6.015, 4.01, -2.835], [6.015, 8.019, -2.835], [2.005, 12.029, -2.835], [2.005, 4.01, -2.835], [2.005, 8.019, -2.835], [0.0, 8.019, -1.418], [0.0, 0.0, -1.418], [0.0, 4.01, -1.418], [4.01, 8.019, -1.418], [4.01, 0.0, -1.418], [4.01, 4.01, -1.418], [0.0, 10.024, 0.0], [0.0, 2.005, 0.0], [0.0, 6.015, 0.0], [4.01, 10.024, 0.0], [4.01, 2.005, 0.0], [4.01, 6.015, 0.0], [2.005, 6.015, 1.418], [2.005, 10.024, 1.418], [2.005, 2.005, 1.418], [6.015, 6.015, 1.418], [6.015, 10.024, 1.418], [6.015, 2.005, 1.418], [2.005, 8.019, 2.835], [2.005, 12.029, 2.835], [2.005, 4.01, 2.835], [6.015, 8.019, 2.835], [6.015, 12.029, 2.835], [6.015, 4.01, 2.835], [4.01, 4.01, 4.253], [4.01, 8.019, 4.253], [4.01, 0.0, 4.253], [8.019, 4.01, 4.253], [8.019, 8.019, 4.253], [8.019, 0.0, 4.253], [4.009, 6.046, 5.683], [4.009, 10.008, 5.668], [4.019, 2.003, 5.654], [7.989, 6.032, 5.681], [8.019, 10.027, 5.686], [8.061, 1.98, 5.648], [6.052, 2.017, 7.018], [2.028, 1.983, 7.094], [1.987, 6.072, 7.081], [6.001, 9.964, 7.104], [2.017, 9.978, 7.107], [5.995, 6.081, 7.149], [1.999, 4.029, 8.408], [6.041, 3.99, 8.422], [6.047, 12.027, 8.433], [2.218, 11.983, 8.521], [1.882, 8.039, 8.586], [5.984, 8.07, 8.675], [0.082, 11.998, 9.705], [4.013, 3.866, 9.759], [0.021, 4.187, 9.836], [3.878, 8.068, 10.011], [4.261, 12.023, 10.111], [7.962, 8.176, 10.231], [0.144, 2.033, 10.964], [4.096, 5.847, 11.075], [7.902, 6.03, 11.586], [3.723, 2.188, 11.587], [7.779, 10.523, 11.665], [2.195, 11.962, 11.761], [3.591, 9.693, 11.861], [2.981, 4.648, 12.874], [6.973, 1.524, 12.914], [5.369, 11.528, 12.975], [1.361, 8.623, 12.979], [1.458, 2.509, 13.089], [5.536, 5.551, 13.085], [6.985, 7.649, 13.406], [4.64, 2.589, 13.953], [0.688, 5.546, 13.997], [4.632, 8.611, 13.998], [0.549, 11.629, 13.992], [3.025, 0.417, 14.224], [7.05, 3.566, 14.2], [3.015, 6.658, 14.239], [6.849, 9.813, 14.358], [2.183, 9.655, 15.11], [6.214, 0.519, 15.223], [2.263, 3.52, 15.267], [6.322, 6.396, 15.371], [4.513, 10.697, 15.445], [0.697, 7.632, 15.462], [4.525, 4.662, 15.493], [0.564, 1.654, 15.506], [7.823, 10.672, 16.449], [3.8, 7.655, 16.407], [7.838, 4.604, 16.427], [3.786, 1.628, 16.365], [6.18, 8.659, 16.673], [2.203, 5.644, 16.686], [6.203, 2.62, 16.693], [2.189, 11.667, 16.7], [1.478, 2.622, 17.688], [5.458, 11.674, 17.656], [1.451, 8.686, 17.632], [5.483, 5.635, 17.681], [7.84, 0.653, 17.982], [3.836, 9.675, 17.943], [7.882, 6.65, 17.941], [3.87, 3.611, 17.959], [7.092, 9.649, 18.885], [3.072, 6.645, 18.874], [7.106, 3.598, 18.898], [3.097, 0.612, 18.893], [1.381, 10.761, 19.154], [5.383, 7.75, 19.132], [1.404, 4.716, 19.15], [5.411, 1.715, 19.176], [0.621, 7.738, 20.034], [4.628, 4.697, 20.074], [0.636, 1.688, 20.123], [4.642, 10.72, 20.076], [7.02, 5.729, 20.331], [3.022, 2.679, 20.42], [7.032, 11.726, 20.41], [3.003, 8.731, 20.361], [2.292, 11.742, 21.355], [6.286, 8.703, 21.344], [2.284, 5.699, 21.338], [6.297, 2.696, 21.4], [0.689, 9.726, 21.624], [4.642, 6.739, 21.592], [0.64, 3.723, 21.616], [4.661, 0.702, 21.656]]}}, {"contact_face": "(001)", "contact_strains_percent": [1.1, -3.0], "area_angstrom2": 96.5, "formula": "As54Ga49Si70Ti37", "electron_barrier_eV": 0.37, "hole_barrier_eV": 0.86, "interface_energy_J_per_m2": 1.41, "rough_electron_barriers_at_the_semiconductors_upper_and_lower_faces_from_the_field_in_its_middle_eV": [0.29, 0.44], "k_mesh": [4, 2, 1], "largest_force_eV_per_angstrom": 0.095, "relaxation_settled": true, "thickest_mixed_layer_angstrom": 0.2, "contact_atoms": 107, "contact_atoms_over_3.6_angstrom_from_the_semiconductors": 76, "structure_from_the_learned_potential": {"lattice_angstrom": [[-8.019, 0.0, 0.0], [-4.01, -12.029, 0.0], [0.02, -1.687, 40.111]], "species": ["Si", "Si", "Ti", "Si", "Ti", "Ti", "Si", "Si", "Si", "Si", "Si", "Ti", "Si", "Si", "Ti", "Si", "Si", "Si", "Si", "Si", "Si", "Si", "Ti", "Si", "Si", "Si", "Ti", "Ti", "Ti", "Ti", "Ga", "As", "Ti", "As", "As", "As", "As", "As", "Ga", "Ga", "Ga", "Ga", "Ga", "Ga", "As", "As", "As", "As", "As", "As", "Ga", "Ga", "Ga", "Ga", "Ga", "Ga", "As", "As", "As", "As", "As", "As", "Ga", "Ga", "Ga", "Ga", "Ga", "Ga", "As", "As", "As", "As", "As", "As", "Ga", "Ga", "Ga", "Ga", "Ga", "Ga", "As", "As", "As", "As", "As", "As", "Ga", "Ga", "Ga", "Ga", "Ga", "Ga", "As", "As", "As", "As", "As", "As", "Ga", "Ga", "Ga", "Ga", "Ga", "Ga", "As", "As", "As", "As", "As", "As", "Ga", "Ga", "Ga", "Ga", "Ga", "Ga", "As", "As", "As", "As", "As", "As", "Ga", "Ga", "Ga", "Ga", "Ga", "Ga", "As", "As", "As", "As", "Ti", "As", "As", "Ti", "Ti", "Ti", "Ti", "Si", "Si", "Si", "Si", "Ti", "Si", "Si", "Si", "Si", "Si", "Si", "Ti", "Ti", "Ti", "Ti", "Ti", "Si", "Si", "Si", "Si", "Si", "Si", "Si", "Si", "Si", "Si", "Si", "Si", "Si", "Si", "Si", "Si", "Si", "Si", "Si", "Si", "Ti", "Ti", "Ti", "Ti", "Ti", "Ti", "Ti", "Ti", "Ti", "Ti", "Si", "Si", "Si", "Si", "Si", "Si", "Si", "Si", "Si", "Si", "Si", "Si", "Si", "Si", "Si", "Si", "Si", "Si", "Si", "Si", "Ti", "Ti", "Ti", "Ti", "Ti"], "cartesian_positions_angstrom": [[-9.374, -9.979, -15.981], [-6.709, -9.914, -15.975], [-4.036, -0.32, -15.978], [-6.743, -0.252, -15.946], [-8.035, -7.54, -15.942], [-4.032, -9.941, -15.946], [-1.336, -0.369, -15.94], [-2.693, -2.679, -15.911], [-9.381, -5.176, -15.904], [-6.688, -5.099, -15.889], [-5.373, -2.759, -15.892], [-8.051, -2.73, -15.91], [-5.357, -7.591, -15.893], [-2.693, -7.502, -15.896], [-4.018, -5.133, -15.9], [-5.506, -0.299, -13.896], [-2.569, -0.286, -13.878], [-5.489, -9.924, -13.849], [-10.596, -9.928, -13.852], [-9.443, -7.561, -13.822], [-6.635, -7.558, -13.811], [-1.459, -2.714, -13.777], [-8.045, -9.996, -13.789], [-2.593, -5.143, -13.764], [-5.348, -5.195, -13.745], [-6.696, -2.691, -13.749], [-8.01, -5.146, -13.714], [-4.055, -2.648, -13.712], [-8.046, -0.231, -13.619], [-4.025, -7.634, -13.604], [-4.077, -0.1, -11.94], [-4.022, -10.022, -11.706], [-6.058, -3.99, -11.612], [-7.975, -1.966, -11.539], [-4.061, -5.973, -11.529], [-7.973, -5.984, -11.358], [-8.031, -9.828, -11.224], [-3.978, -2.347, -11.107], [-5.909, -10.025, -10.015], [-2.031, -5.981, -10.006], [-10.152, -9.966, -10.01], [-6.001, -6.195, -9.931], [-1.843, -2.084, -9.88], [-6.097, -1.888, -9.831], [-1.958, -0.005, -8.563], [-6.047, -4.051, -8.547], [-10.086, -7.987, -8.556], [-1.969, -4.06, -8.485], [-10.058, -11.934, -8.485], [-5.972, -8.097, -8.471], [-8.058, -8.04, -7.136], [-7.988, -12.018, -7.127], [-4.012, -3.989, -7.121], [-8.014, -4.062, -7.064], [-0.022, -0.005, -7.06], [-3.987, -7.992, -7.049], [-8.016, -6.06, -5.672], [-8.015, -2.028, -5.675], [-4.014, -5.982, -5.67], [-4.012, -1.993, -5.696], [-8.02, -10.028, -5.692], [-4.009, -10.02, -5.663], [-6.015, -10.024, -4.253], [-6.015, -6.015, -4.253], [-10.024, -10.024, -4.253], [-10.024, -6.015, -4.253], [-2.005, -2.005, -4.253], [-6.015, -2.005, -4.253], [-6.015, -8.019, -2.835], [-6.015, -4.01, -2.835], [-10.024, -8.019, -2.835], [-2.005, -4.01, -2.835], [-2.005, 0.0, -2.835], [-6.015, 0.0, -2.835], [-4.01, -12.029, -1.418], [-4.01, -8.019, -1.418], [-8.019, -12.029, -1.418], [-8.019, -8.019, -1.418], [-8.019, -4.01, -1.418], [-4.01, -4.01, -1.418], [-4.01, -10.024, 0.0], [-4.01, -6.015, 0.0], [-8.019, -10.024, 0.0], [-8.019, -6.015, 0.0], [-8.019, -2.005, 0.0], [-4.01, -2.005, 0.0], [-6.015, -2.005, 1.418], [-10.024, -10.024, 1.418], [-2.005, -2.005, 1.418], [-6.015, -10.024, 1.418], [-6.015, -6.015, 1.418], [-2.005, -6.015, 1.418], [-10.024, -12.029, 2.835], [-10.024, -8.019, 2.835], [-6.015, -12.029, 2.835], [-6.015, -8.019, 2.835], [-6.015, -4.01, 2.835], [-2.005, -4.01, 2.835], [-4.01, -4.01, 4.253], [-8.019, -12.029, 4.253], [-8.019, -4.01, 4.253], [-4.01, -12.029, 4.253], [-4.01, -8.019, 4.253], [-8.019, -8.019, 4.253], [-4.01, -2.005, 5.657], [-8.025, -10.029, 5.694], [-8.02, -2.005, 5.664], [-4.011, -10.023, 5.696], [-4.004, -6.01, 5.695], [-8.02, -6.016, 5.697], [-2.011, -1.972, 7.055], [-6.009, -2.03, 7.055], [-6.02, -10.096, 7.101], [-6.011, -5.933, 7.101], [-10.027, -10.052, 7.117], [-2.004, -5.981, 7.118], [-6.014, -8.015, 8.469], [-6.016, -0.063, 8.492], [-2.005, -3.942, 8.495], [-10.025, -8.017, 8.552], [-2.015, -0.046, 8.577], [-6.005, -3.957, 8.579], [-7.908, -7.939, 9.938], [-4.119, -8.099, 9.94], [-7.98, -0.092, 9.931], [-8.06, -3.915, 9.934], [-4.068, -0.036, 9.955], [-3.954, -3.969, 9.958], [-8.18, -10.014, 11.342], [-3.851, -6.021, 11.344], [-3.754, -10.182, 11.381], [-8.267, -5.858, 11.382], [-10.025, -8.017, 11.538], [-4.005, -2.001, 11.527], [-8.026, -2.001, 11.682], [-2.049, -5.688, 13.408], [-9.984, -10.35, 13.408], [-2.042, -0.897, 13.435], [-5.984, -3.115, 13.438], [-4.782, -5.5, 13.466], [-7.252, -10.536, 13.465], [-4.85, -10.398, 13.47], [-7.185, -5.633, 13.477], [-6.018, -8.017, 13.556], [-4.66, -0.648, 13.555], [-3.365, -3.361, 13.559], [-7.097, -0.695, 13.554], [-8.944, -3.312, 13.561], [-8.66, -7.962, 13.624], [-3.376, -8.076, 13.626], [-4.03, -11.629, 15.597], [-8.004, -4.409, 15.606], [-4.036, -6.784, 15.628], [-7.998, -9.254, 15.626], [-4.012, -2.005, 15.625], [-6.676, -1.967, 15.624], [-1.349, -2.04, 15.623], [-9.388, -6.833, 15.642], [-10.666, -9.204, 15.642], [-5.381, -4.397, 15.66], [-6.652, -11.638, 15.658], [-2.631, -4.415, 15.663], [-9.402, -11.619, 15.659], [-6.665, -6.77, 15.684], [-5.37, -9.264, 15.68], [-2.659, -1.965, 17.773], [-10.694, -11.57, 17.767], [-6.667, -9.172, 17.784], [-2.668, -6.767, 17.784], [-6.672, -4.359, 17.775], [-5.359, -11.683, 17.767], [-9.366, -9.268, 17.78], [-5.367, -6.863, 17.79], [-9.358, -4.47, 17.776], [-5.363, -2.051, 17.774], [-4.006, -9.218, 17.799], [-8.03, -6.818, 17.803], [-4.007, -4.41, 17.805], [-8.02, -2.007, 17.781], [-8.025, -11.63, 17.799], [-2.004, -3.213, 19.889], [-6.019, -0.799, 19.881], [-6.016, -10.43, 19.89], [-10.026, -8.02, 19.897], [-6.016, -5.611, 19.905], [-11.388, -10.474, 19.912], [-7.367, -8.068, 19.924], [-3.363, -5.663, 19.927], [-7.368, -3.256, 19.914], [-3.36, -0.856, 19.903], [-0.652, -0.756, 19.902], [-8.673, -10.376, 19.912], [-4.662, -7.966, 19.925], [-8.665, -5.563, 19.929], [-4.666, -3.157, 19.917], [-8.662, -3.176, 22.041], [-4.666, -0.759, 22.02], [-4.662, -10.369, 22.046], [-8.672, -7.971, 22.054], [-4.659, -5.567, 22.07], [-7.378, -0.846, 22.026], [-7.369, -10.465, 22.039], [-3.362, -8.063, 22.061], [-7.367, -5.67, 22.069], [-3.356, -3.265, 22.038], [-10.034, -10.416, 22.048], [-6.011, -8.018, 22.08], [-2.004, -5.616, 22.07], [-6.016, -3.214, 22.072], [-2.003, -0.813, 22.042]]}, "structure_relaxed_in_r2scan": {"lattice_angstrom": [[-8.019, 0.0, 0.0], [-4.01, -12.029, 0.0], [0.021, -1.686, 40.177]], "species": ["Si", "Si", "Ti", "Si", "Ti", "Ti", "Si", "Si", "Si", "Si", "Si", "Ti", "Si", "Si", "Ti", "Si", "Si", "Si", "Si", "Si", "Si", "Si", "Ti", "Si", "Si", "Si", "Ti", "Ti", "Ti", "Ti", "Ga", "As", "Ti", "As", "As", "As", "As", "As", "Ga", "Ga", "Ga", "Ga", "Ga", "Ga", "As", "As", "As", "As", "As", "As", "Ga", "Ga", "Ga", "Ga", "Ga", "Ga", "As", "As", "As", "As", "As", "As", "Ga", "Ga", "Ga", "Ga", "Ga", "Ga", "As", "As", "As", "As", "As", "As", "Ga", "Ga", "Ga", "Ga", "Ga", "Ga", "As", "As", "As", "As", "As", "As", "Ga", "Ga", "Ga", "Ga", "Ga", "Ga", "As", "As", "As", "As", "As", "As", "Ga", "Ga", "Ga", "Ga", "Ga", "Ga", "As", "As", "As", "As", "As", "As", "Ga", "Ga", "Ga", "Ga", "Ga", "Ga", "As", "As", "As", "As", "As", "As", "Ga", "Ga", "Ga", "Ga", "Ga", "Ga", "As", "As", "As", "As", "Ti", "As", "As", "Ti", "Ti", "Ti", "Ti", "Si", "Si", "Si", "Si", "Ti", "Si", "Si", "Si", "Si", "Si", "Si", "Ti", "Ti", "Ti", "Ti", "Ti", "Si", "Si", "Si", "Si", "Si", "Si", "Si", "Si", "Si", "Si", "Si", "Si", "Si", "Si", "Si", "Si", "Si", "Si", "Si", "Si", "Ti", "Ti", "Ti", "Ti", "Ti", "Ti", "Ti", "Ti", "Ti", "Ti", "Si", "Si", "Si", "Si", "Si", "Si", "Si", "Si", "Si", "Si", "Si", "Si", "Si", "Si", "Si", "Si", "Si", "Si", "Si", "Si", "Ti", "Ti", "Ti", "Ti", "Ti"], "cartesian_positions_angstrom": [[-9.372, -9.97, -16.009], [-6.713, -9.926, -16.002], [-4.032, -0.31, -16.019], [-6.737, -0.244, -15.975], [-8.037, -7.547, -15.961], [-4.03, -9.938, -15.986], [-1.34, -0.363, -15.962], [-2.684, -2.683, -15.93], [-9.388, -5.171, -15.934], [-6.692, -5.108, -15.926], [-5.367, -2.748, -15.914], [-8.055, -2.732, -15.929], [-5.343, -7.585, -15.943], [-2.699, -7.51, -15.938], [-4.012, -5.131, -15.916], [-5.454, -0.321, -13.933], [-2.62, -0.3, -13.916], [-5.44, -9.96, -13.912], [-10.638, -9.922, -13.918], [-9.462, -7.572, -13.862], [-6.616, -7.554, -13.869], [-1.448, -2.721, -13.784], [-8.046, -9.994, -13.749], [-2.603, -5.144, -13.764], [-5.35, -5.168, -13.784], [-6.719, -2.702, -13.768], [-8.013, -5.158, -13.726], [-4.052, -2.669, -13.7], [-8.041, -0.212, -13.579], [-4.032, -7.632, -13.614], [-4.097, -0.095, -11.921], [-4.027, -10.005, -11.69], [-6.087, -3.992, -11.702], [-7.962, -1.958, -11.503], [-4.018, -5.966, -11.518], [-7.959, -5.912, -11.331], [-8.034, -9.806, -11.193], [-3.982, -2.326, -11.08], [-5.895, -10.042, -10.003], [-2.019, -5.967, -9.991], [-10.169, -9.963, -9.998], [-5.976, -6.166, -9.904], [-1.833, -2.084, -9.866], [-6.09, -1.91, -9.791], [-1.962, -0.006, -8.538], [-6.034, -4.052, -8.512], [-10.073, -7.981, -8.544], [-1.962, -4.054, -8.454], [-10.058, -11.928, -8.471], [-5.969, -8.098, -8.472], [-8.048, -8.041, -7.136], [-7.992, -12.012, -7.119], [-4.007, -3.987, -7.11], [-8.004, -4.064, -7.051], [-0.019, 0.002, -7.055], [-3.984, -7.994, -7.053], [-8.016, -6.061, -5.66], [-8.016, -2.023, -5.667], [-4.012, -5.985, -5.663], [-4.011, -1.988, -5.684], [-8.018, -10.023, -5.678], [-4.009, -10.015, -5.653], [-6.015, -10.024, -4.253], [-6.015, -6.015, -4.253], [-10.024, -10.024, -4.253], [-10.024, -6.015, -4.253], [-2.005, -2.005, -4.253], [-6.015, -2.005, -4.253], [-6.015, -8.019, -2.835], [-6.015, -4.01, -2.835], [-10.024, -8.019, -2.835], [-2.005, -4.01, -2.835], [-2.005, 0.0, -2.835], [-6.015, 0.0, -2.835], [-4.01, -12.029, -1.418], [-4.01, -8.019, -1.418], [-8.019, -12.029, -1.418], [-8.019, -8.019, -1.418], [-8.019, -4.01, -1.418], [-4.01, -4.01, -1.418], [-4.01, -10.024, 0.0], [-4.01, -6.015, 0.0], [-8.019, -10.024, 0.0], [-8.019, -6.015, 0.0], [-8.019, -2.005, 0.0], [-4.01, -2.005, 0.0], [-6.015, -2.005, 1.418], [-10.024, -10.024, 1.418], [-2.005, -2.005, 1.418], [-6.015, -10.024, 1.418], [-6.015, -6.015, 1.418], [-2.005, -6.015, 1.418], [-10.024, -12.029, 2.835], [-10.024, -8.019, 2.835], [-6.015, -12.029, 2.835], [-6.015, -8.019, 2.835], [-6.015, -4.01, 2.835], [-2.005, -4.01, 2.835], [-4.01, -4.01, 4.253], [-8.019, -12.029, 4.253], [-8.019, -4.01, 4.253], [-4.01, -12.029, 4.253], [-4.01, -8.019, 4.253], [-8.019, -8.019, 4.253], [-4.009, -2.005, 5.64], [-8.026, -10.03, 5.682], [-8.019, -2.005, 5.659], [-4.006, -10.021, 5.683], [-4.002, -6.008, 5.683], [-8.022, -6.017, 5.683], [-2.018, -1.972, 7.05], [-5.999, -2.034, 7.051], [-6.018, -10.099, 7.093], [-6.011, -5.937, 7.094], [-10.026, -10.039, 7.118], [-2.002, -5.996, 7.12], [-6.013, -8.018, 8.443], [-5.999, -0.06, 8.459], [-2.016, -3.946, 8.46], [-10.024, -8.018, 8.55], [-2.024, -0.041, 8.563], [-5.992, -3.965, 8.564], [-7.889, -7.918, 9.932], [-4.14, -8.118, 9.935], [-7.971, -0.096, 9.901], [-8.063, -3.912, 9.904], [-4.071, -0.023, 9.971], [-3.944, -3.984, 9.972], [-8.16, -9.983, 11.334], [-3.868, -6.052, 11.334], [-3.711, -10.205, 11.348], [-8.312, -5.834, 11.35], [-10.023, -8.018, 11.52], [-4.007, -2.004, 11.485], [-8.024, -2.002, 11.674], [-2.07, -5.708, 13.434], [-9.958, -10.331, 13.431], [-2.068, -0.913, 13.411], [-5.951, -3.099, 13.413], [-4.789, -5.497, 13.476], [-7.241, -10.542, 13.476], [-4.82, -10.355, 13.446], [-7.212, -5.679, 13.454], [-6.015, -8.017, 13.648], [-4.64, -0.648, 13.552], [-3.379, -3.365, 13.555], [-7.085, -0.67, 13.535], [-8.953, -3.342, 13.541], [-8.654, -7.939, 13.61], [-3.379, -8.095, 13.606], [-4.022, -11.629, 15.585], [-8.004, -4.409, 15.594], [-4.036, -6.781, 15.623], [-7.993, -9.256, 15.62], [-4.008, -2.004, 15.613], [-6.688, -1.961, 15.6], [-1.33, -2.049, 15.601], [-9.38, -6.841, 15.65], [-10.668, -9.196, 15.645], [-5.366, -4.39, 15.657], [-6.66, -11.647, 15.651], [-2.647, -4.397, 15.651], [-9.38, -11.641, 15.646], [-6.68, -6.769, 15.714], [-5.349, -9.265, 15.708], [-2.655, -1.975, 17.772], [-10.696, -11.581, 17.772], [-6.67, -9.191, 17.802], [-2.67, -6.768, 17.798], [-6.675, -4.372, 17.791], [-5.351, -11.669, 17.778], [-9.361, -9.265, 17.792], [-5.36, -6.84, 17.809], [-9.354, -4.459, 17.784], [-5.36, -2.044, 17.773], [-3.998, -9.222, 17.819], [-8.034, -6.811, 17.828], [-4.007, -4.41, 17.816], [-8.017, -2.007, 17.782], [-8.021, -11.63, 17.806], [-2.003, -3.212, 19.904], [-6.015, -0.798, 19.888], [-6.014, -10.431, 19.915], [-10.024, -8.019, 19.911], [-6.015, -5.608, 19.936], [-11.375, -10.472, 19.925], [-7.36, -8.058, 19.946], [-3.358, -5.653, 19.947], [-7.358, -3.244, 19.93], [-3.351, -0.853, 19.914], [-0.658, -0.767, 19.914], [-8.675, -10.385, 19.923], [-4.665, -7.974, 19.946], [-8.671, -5.565, 19.948], [-4.669, -3.157, 19.932], [-8.668, -3.185, 22.072], [-4.669, -0.752, 22.032], [-4.659, -10.38, 22.062], [-8.679, -7.968, 22.082], [-4.657, -5.574, 22.1], [-7.369, -0.839, 22.04], [-7.366, -10.46, 22.059], [-3.355, -8.058, 22.086], [-7.366, -5.656, 22.098], [-3.352, -3.272, 22.058], [-10.03, -10.41, 22.077], [-6.012, -8.016, 22.105], [-2.004, -5.616, 22.108], [-6.012, -3.215, 22.107], [-2.005, -0.815, 22.071]]}}, {"contact_face": "(001)", "contact_strains_percent": [0.7, -2.6], "area_angstrom2": 96.5, "formula": "As49Ga48Si80Ti42", "electron_barrier_eV": 0.66, "hole_barrier_eV": 0.56, "interface_energy_J_per_m2": 1.55, "rough_electron_barriers_at_the_semiconductors_upper_and_lower_faces_from_the_field_in_its_middle_eV": [0.49, 0.84], "k_mesh": [4, 2, 1], "largest_force_eV_per_angstrom": 0.045, "relaxation_settled": true, "thickest_mixed_layer_angstrom": 0.0, "contact_atoms": 122, "contact_atoms_over_3.6_angstrom_from_the_semiconductors": 91, "structure_from_the_learned_potential": {"lattice_angstrom": [[-8.019, 0.0, 0.0], [-4.01, -12.029, 0.0], [-0.106, -0.574, 40.597]], "species": ["Si", "Si", "Ti", "Ti", "Si", "Ti", "Si", "Si", "Si", "Si", "Si", "Ti", "Ti", "Si", "Si", "Si", "Si", "Si", "Si", "Si", "Si", "Ti", "Ti", "Si", "Si", "Ti", "Ti", "Si", "Si", "Ti", "As", "Ga", "Ga", "Ga", "Ga", "Ga", "Ga", "As", "As", "As", "As", "As", "As", "Ga", "Ga", "Ga", "Ga", "Ga", "Ga", "As", "As", "As", "As", "As", "As", "Ga", "Ga", "Ga", "Ga", "Ga", "Ga", "As", "As", "As", "As", "As", "As", "Ga", "Ga", "Ga", "Ga", "Ga", "Ga", "As", "As", "As", "As", "As", "As", "Ga", "Ga", "Ga", "Ga", "Ga", "Ga", "As", "As", "As", "As", "As", "As", "Ga", "Ga", "Ga", "Ga", "Ga", "Ga", "As", "As", "As", "As", "As", "As", "Ga", "Ga", "Ga", "Ga", "Ga", "Ga", "As", "As", "As", "As", "As", "As", "Ga", "Ga", "Ga", "Ga", "Ga", "Ga", "As", "As", "As", "Ti", "As", "As", "As", "Ti", "Ti", "Ti", "Ti", "Ti", "Si", "Si", "Si", "Si", "Si", "Si", "Ti", "Si", "Si", "Si", "Si", "Ti", "Si", "Ti", "Si", "Si", "Ti", "Ti", "Ti", "Si", "Si", "Si", "Si", "Si", "Si", "Si", "Ti", "Ti", "Ti", "Ti", "Ti", "Si", "Si", "Si", "Si", "Si", "Si", "Si", "Si", "Si", "Si", "Ti", "Ti", "Ti", "Ti", "Ti", "Si", "Si", "Si", "Si", "Si", "Si", "Si", "Si", "Si", "Si", "Ti", "Ti", "Ti", "Ti", "Ti", "Si", "Si", "Si", "Si", "Si", "Si", "Si", "Si", "Si", "Si", "Ti", "Ti", "Ti", "Ti", "Ti", "Si", "Si", "Si", "Si", "Si", "Si", "Si", "Si", "Si", "Si"], "cartesian_positions_angstrom": [[-3.282, -8.671, -14.332], [-4.678, -11.068, -14.33], [-9.976, -11.042, -14.33], [-1.979, -1.463, -14.323], [-7.295, -1.43, -14.317], [-9.974, -6.257, -14.314], [-4.646, -1.422, -14.312], [-3.323, -3.912, -14.306], [-8.696, -3.852, -14.297], [-8.684, -8.634, -14.286], [-7.284, -11.111, -14.287], [-5.992, -3.864, -14.285], [-5.992, -8.684, -14.286], [-4.671, -6.258, -14.276], [-7.259, -6.268, -14.25], [-2.448, -2.88, -12.282], [-5.522, -2.43, -12.262], [-2.634, -7.568, -12.227], [-6.72, -0.22, -12.226], [-1.223, -0.207, -12.224], [-5.163, -7.486, -12.211], [-3.972, -9.888, -12.189], [-8.002, -2.598, -12.151], [-6.721, -9.958, -12.138], [-9.275, -9.822, -12.128], [-7.959, -7.476, -12.111], [-3.975, -0.277, -12.12], [-6.781, -5.044, -12.094], [-9.275, -5.079, -12.09], [-3.962, -5.079, -12.075], [-3.996, -2.712, -10.532], [-5.424, -5.91, -9.942], [-2.494, -5.934, -9.917], [-5.388, -9.978, -9.923], [-10.59, -10.084, -9.92], [-1.406, -2.017, -9.893], [-6.691, -2.182, -9.815], [-5.984, -7.966, -8.619], [-10.052, -8.02, -8.613], [-5.957, -11.997, -8.587], [-6.066, -0.065, -8.588], [-1.949, -4.011, -8.433], [-6.044, -4.075, -8.379], [-8.021, -8.016, -7.178], [-4.011, -0.006, -7.183], [-4.004, -7.988, -7.103], [-12.025, -12.029, -7.071], [-3.986, -3.957, -7.048], [-8.024, -4.101, -6.981], [-8.023, -6.097, -5.633], [-8.022, -2.02, -5.658], [-4.005, -5.996, -5.667], [-4.006, -1.956, -5.67], [-8.019, -10.029, -5.737], [-4.01, -10.007, -5.678], [-6.015, -10.024, -4.253], [-6.015, -6.015, -4.253], [-10.024, -10.024, -4.253], [-10.024, -6.015, -4.253], [-2.005, -2.005, -4.253], [-6.015, -2.005, -4.253], [-6.015, -8.019, -2.835], [-6.015, -4.01, -2.835], [-10.024, -8.019, -2.835], [-2.005, -4.01, -2.835], [-2.005, 0.0, -2.835], [-6.015, 0.0, -2.835], [-4.01, -12.029, -1.418], [-4.01, -8.019, -1.418], [-8.019, -12.029, -1.418], [-8.019, -8.019, -1.418], [-8.019, -4.01, -1.418], [-4.01, -4.01, -1.418], [-4.01, -10.024, 0.0], [-4.01, -6.015, 0.0], [-8.019, -10.024, 0.0], [-8.019, -6.015, 0.0], [-8.019, -2.005, 0.0], [-4.01, -2.005, 0.0], [-6.015, -2.005, 1.418], [-10.024, -10.024, 1.418], [-2.005, -2.005, 1.418], [-6.015, -10.024, 1.418], [-6.015, -6.015, 1.418], [-2.005, -6.015, 1.418], [-10.024, -12.029, 2.835], [-10.024, -8.019, 2.835], [-6.015, -12.029, 2.835], [-6.015, -8.019, 2.835], [-6.015, -4.01, 2.835], [-2.005, -4.01, 2.835], [-4.01, -4.01, 4.253], [-8.019, -12.029, 4.253], [-8.019, -4.01, 4.253], [-4.01, -12.029, 4.253], [-4.01, -8.019, 4.253], [-8.019, -8.019, 4.253], [-4.028, -1.988, 5.726], [-8.016, -10.046, 5.683], [-8.015, -2.004, 5.701], [-4.01, -10.034, 5.673], [-4.004, -6.012, 5.67], [-8.006, -6.004, 5.648], [-6.018, -6.057, 7.057], [-9.998, -6.05, 7.036], [-6.008, -10.055, 7.096], [-2.0, -1.929, 7.116], [-10.026, -10.075, 7.092], [-6.039, -1.918, 7.177], [-6.025, -8.037, 8.473], [-2.019, -4.013, 8.478], [-6.02, -4.05, 8.495], [-9.947, -8.029, 8.439], [-5.913, -12.003, 8.644], [-10.324, -11.973, 8.634], [-4.091, -0.033, 9.619], [-3.959, -7.937, 9.731], [-8.094, -3.999, 9.878], [-3.958, -4.04, 9.899], [-7.994, -8.079, 9.93], [-1.179, 0.17, 11.112], [-4.348, -2.027, 11.344], [-7.736, -1.953, 11.336], [-4.193, -6.15, 11.376], [-10.159, -11.816, 11.377], [-7.98, -6.084, 11.393], [-8.102, -10.102, 11.416], [-3.694, -9.71, 11.324], [-6.047, -4.244, 11.515], [-6.101, -6.714, 13.394], [-6.098, -2.029, 13.427], [-10.041, -9.333, 13.404], [-6.194, -11.567, 13.564], [-3.264, -1.947, 13.471], [-0.876, -2.085, 13.45], [-3.215, -6.862, 13.489], [-4.855, -9.258, 13.423], [-8.788, -6.963, 13.517], [-7.333, -9.071, 13.517], [-2.058, -4.482, 13.504], [-8.807, -11.777, 13.602], [-11.511, -11.655, 13.557], [-4.754, -4.369, 13.63], [-7.451, -4.31, 13.638], [-4.082, -8.037, 15.59], [-10.798, -10.464, 15.6], [-8.079, -10.424, 15.619], [-5.401, -5.619, 15.63], [-5.366, -10.424, 15.666], [-8.115, -5.643, 15.645], [-4.056, -3.197, 15.673], [-8.133, -0.839, 15.654], [-5.44, -0.853, 15.658], [-6.756, -3.198, 15.67], [-2.807, -0.789, 15.698], [-6.768, -7.961, 15.658], [-9.408, -8.091, 15.657], [-2.799, -5.626, 15.658], [-1.372, -3.248, 15.675], [-6.092, -9.222, 17.784], [-10.113, -11.643, 17.78], [-2.088, -2.019, 17.799], [-6.084, -4.425, 17.792], [-10.096, -6.841, 17.779], [-3.378, -9.233, 17.753], [-7.401, -11.62, 17.784], [-7.399, -2.012, 17.793], [-3.374, -4.429, 17.788], [-7.384, -6.815, 17.788], [-8.806, -9.254, 17.778], [-4.807, -11.639, 17.779], [-4.802, -2.023, 17.802], [-8.801, -4.435, 17.786], [-4.787, -6.84, 17.764], [-4.082, -10.438, 19.898], [-4.083, -0.814, 19.909], [-8.095, -3.228, 19.911], [-4.085, -5.632, 19.904], [-8.093, -8.037, 19.905], [-6.795, -10.434, 19.911], [-6.797, -0.816, 19.912], [-2.788, -3.226, 19.914], [-6.796, -5.628, 19.919], [-2.79, -8.04, 19.898], [-9.391, -10.445, 19.91], [-1.373, -0.814, 19.911], [-5.384, -3.226, 19.92], [-9.392, -5.637, 19.911], [-5.378, -8.03, 19.907], [-6.09, -11.643, 22.034], [-6.092, -2.021, 22.038], [-2.079, -4.429, 22.034], [-6.087, -6.835, 22.041], [-10.096, -9.234, 22.029], [-11.397, -11.64, 22.025], [-3.382, -2.023, 22.036], [-7.387, -4.43, 22.044], [-3.373, -6.836, 22.025], [-7.386, -9.235, 22.042], [-8.802, -11.64, 22.038], [-0.786, -2.024, 22.032], [-4.794, -4.43, 22.039], [-8.799, -6.832, 22.04], [-4.794, -9.237, 22.028], [-8.089, -0.818, 24.141], [-4.08, -3.232, 24.162], [-8.084, -5.638, 24.175], [-4.084, -8.032, 24.15], [-8.091, -10.444, 24.17], [-2.781, -0.826, 24.157], [-6.791, -3.233, 24.171], [-2.78, -5.647, 24.15], [-6.793, -8.04, 24.18], [-10.806, -10.441, 24.143], [-5.384, -0.814, 24.157], [-1.362, -3.231, 24.16], [-5.376, -5.626, 24.172], [-9.386, -8.037, 24.164], [-5.382, -10.43, 24.158]]}, "structure_relaxed_in_r2scan": {"lattice_angstrom": [[-8.019, 0.0, 0.0], [-4.01, -12.029, 0.0], [-0.122, -0.553, 40.708]], "species": ["Si", "Si", "Ti", "Ti", "Si", "Ti", "Si", "Si", "Si", "Si", "Si", "Ti", "Ti", "Si", "Si", "Si", "Si", "Si", "Si", "Si", "Si", "Ti", "Ti", "Si", "Si", "Ti", "Ti", "Si", "Si", "Ti", "As", "Ga", "Ga", "Ga", "Ga", "Ga", "Ga", "As", "As", "As", "As", "As", "As", "Ga", "Ga", "Ga", "Ga", "Ga", "Ga", "As", "As", "As", "As", "As", "As", "Ga", "Ga", "Ga", "Ga", "Ga", "Ga", "As", "As", "As", "As", "As", "As", "Ga", "Ga", "Ga", "Ga", "Ga", "Ga", "As", "As", "As", "As", "As", "As", "Ga", "Ga", "Ga", "Ga", "Ga", "Ga", "As", "As", "As", "As", "As", "As", "Ga", "Ga", "Ga", "Ga", "Ga", "Ga", "As", "As", "As", "As", "As", "As", "Ga", "Ga", "Ga", "Ga", "Ga", "Ga", "As", "As", "As", "As", "As", "As", "Ga", "Ga", "Ga", "Ga", "Ga", "Ga", "As", "As", "As", "Ti", "As", "As", "As", "Ti", "Ti", "Ti", "Ti", "Ti", "Si", "Si", "Si", "Si", "Si", "Si", "Ti", "Si", "Si", "Si", "Si", "Ti", "Si", "Ti", "Si", "Si", "Ti", "Ti", "Ti", "Si", "Si", "Si", "Si", "Si", "Si", "Si", "Ti", "Ti", "Ti", "Ti", "Ti", "Si", "Si", "Si", "Si", "Si", "Si", "Si", "Si", "Si", "Si", "Ti", "Ti", "Ti", "Ti", "Ti", "Si", "Si", "Si", "Si", "Si", "Si", "Si", "Si", "Si", "Si", "Ti", "Ti", "Ti", "Ti", "Ti", "Si", "Si", "Si", "Si", "Si", "Si", "Si", "Si", "Si", "Si", "Ti", "Ti", "Ti", "Ti", "Ti", "Si", "Si", "Si", "Si", "Si", "Si", "Si", "Si", "Si", "Si"], "cartesian_positions_angstrom": [[-3.283, -8.675, -14.377], [-4.664, -11.093, -14.391], [-9.963, -11.056, -14.372], [-1.984, -1.484, -14.379], [-7.301, -1.441, -14.372], [-9.953, -6.268, -14.366], [-4.656, -1.482, -14.372], [-3.311, -3.912, -14.352], [-8.687, -3.868, -14.335], [-8.682, -8.671, -14.333], [-7.28, -11.122, -14.356], [-5.979, -3.88, -14.322], [-5.994, -8.708, -14.324], [-4.643, -6.28, -14.348], [-7.244, -6.26, -14.312], [-2.456, -2.871, -12.3], [-5.536, -2.474, -12.288], [-2.609, -7.531, -12.28], [-6.711, -0.228, -12.304], [-1.269, -0.215, -12.303], [-5.184, -7.458, -12.287], [-3.988, -9.891, -12.214], [-8.013, -2.579, -12.154], [-6.679, -10.043, -12.13], [-9.303, -9.828, -12.142], [-7.963, -7.469, -12.197], [-3.98, -0.313, -12.222], [-6.754, -5.053, -12.121], [-9.29, -5.106, -12.125], [-3.975, -5.082, -12.125], [-4.002, -2.603, -10.563], [-5.385, -5.839, -9.928], [-2.525, -5.936, -9.931], [-5.381, -9.944, -9.896], [-10.631, -10.086, -9.909], [-1.386, -2.02, -9.88], [-6.661, -2.203, -9.803], [-5.98, -7.919, -8.612], [-10.071, -8.012, -8.604], [-5.959, -11.992, -8.578], [-6.082, -0.071, -8.571], [-1.936, -4.019, -8.422], [-6.053, -4.069, -8.32], [-8.025, -8.016, -7.19], [-4.013, 0.002, -7.19], [-4.013, -7.972, -7.093], [-12.034, -12.036, -7.059], [-3.976, -3.939, -7.041], [-8.035, -4.11, -6.947], [-8.026, -6.111, -5.622], [-8.025, -2.021, -5.643], [-3.999, -5.983, -5.656], [-4.003, -1.942, -5.662], [-8.02, -10.024, -5.736], [-4.012, -10.004, -5.675], [-6.015, -10.024, -4.253], [-6.015, -6.015, -4.253], [-10.024, -10.024, -4.253], [-10.024, -6.015, -4.253], [-2.005, -2.005, -4.253], [-6.015, -2.005, -4.253], [-6.015, -8.019, -2.835], [-6.015, -4.01, -2.835], [-10.024, -8.019, -2.835], [-2.005, -4.01, -2.835], [-2.005, 0.0, -2.835], [-6.015, 0.0, -2.835], [-4.01, -12.029, -1.418], [-4.01, -8.019, -1.418], [-8.019, -12.029, -1.418], [-8.019, -8.019, -1.418], [-8.019, -4.01, -1.418], [-4.01, -4.01, -1.418], [-4.01, -10.024, 0.0], [-4.01, -6.015, 0.0], [-8.019, -10.024, 0.0], [-8.019, -6.015, 0.0], [-8.019, -2.005, 0.0], [-4.01, -2.005, 0.0], [-6.015, -2.005, 1.418], [-10.024, -10.024, 1.418], [-2.005, -2.005, 1.418], [-6.015, -10.024, 1.418], [-6.015, -6.015, 1.418], [-2.005, -6.015, 1.418], [-10.024, -12.029, 2.835], [-10.024, -8.019, 2.835], [-6.015, -12.029, 2.835], [-6.015, -8.019, 2.835], [-6.015, -4.01, 2.835], [-2.005, -4.01, 2.835], [-4.01, -4.01, 4.253], [-8.019, -12.029, 4.253], [-8.019, -4.01, 4.253], [-4.01, -12.029, 4.253], [-4.01, -8.019, 4.253], [-8.019, -8.019, 4.253], [-4.022, -1.991, 5.713], [-8.022, -10.046, 5.663], [-8.008, -2.006, 5.687], [-4.012, -10.032, 5.665], [-4.0, -6.014, 5.663], [-7.992, -6.003, 5.627], [-6.018, -6.046, 7.053], [-9.978, -6.055, 7.013], [-6.022, -10.084, 7.078], [-1.99, -1.927, 7.11], [-10.022, -10.092, 7.08], [-6.03, -1.923, 7.166], [-6.036, -8.054, 8.421], [-1.996, -4.025, 8.437], [-6.021, -4.049, 8.481], [-9.92, -8.033, 8.404], [-5.925, -12.007, 8.652], [-10.356, -11.984, 8.601], [-4.121, -0.094, 9.594], [-3.96, -7.922, 9.647], [-8.107, -3.962, 9.88], [-3.931, -4.04, 9.852], [-7.975, -8.11, 9.928], [-1.146, 0.277, 11.125], [-4.35, -2.064, 11.314], [-7.747, -1.909, 11.322], [-4.219, -6.162, 11.296], [-10.155, -11.793, 11.376], [-7.971, -6.094, 11.379], [-8.053, -10.159, 11.411], [-3.649, -9.658, 11.264], [-6.034, -4.284, 11.487], [-6.112, -6.717, 13.429], [-6.106, -2.018, 13.438], [-10.058, -9.34, 13.412], [-6.193, -11.568, 13.584], [-3.28, -1.933, 13.456], [-0.864, -2.123, 13.448], [-3.232, -6.817, 13.424], [-4.864, -9.276, 13.392], [-8.812, -6.951, 13.507], [-7.369, -9.071, 13.528], [-2.06, -4.466, 13.631], [-8.817, -11.775, 13.607], [-11.509, -11.631, 13.533], [-4.773, -4.398, 13.622], [-7.428, -4.294, 13.633], [-4.086, -8.032, 15.576], [-10.803, -10.478, 15.615], [-8.084, -10.426, 15.639], [-5.403, -5.612, 15.655], [-5.365, -10.407, 15.69], [-8.117, -5.644, 15.651], [-4.045, -3.197, 15.668], [-8.139, -0.834, 15.649], [-5.435, -0.841, 15.668], [-6.753, -3.205, 15.678], [-2.807, -0.803, 15.721], [-6.784, -7.975, 15.67], [-9.411, -8.087, 15.658], [-2.808, -5.654, 15.708], [-1.369, -3.226, 15.724], [-6.095, -9.22, 17.816], [-10.115, -11.647, 17.808], [-2.088, -2.015, 17.84], [-6.087, -4.42, 17.824], [-10.094, -6.849, 17.82], [-3.378, -9.239, 17.773], [-7.405, -11.631, 17.812], [-7.402, -2.008, 17.818], [-3.379, -4.435, 17.819], [-7.391, -6.822, 17.812], [-8.805, -9.253, 17.802], [-4.802, -11.633, 17.803], [-4.796, -2.019, 17.828], [-8.786, -4.433, 17.816], [-4.786, -6.839, 17.791], [-4.087, -10.436, 19.939], [-4.083, -0.818, 19.96], [-8.096, -3.224, 19.954], [-4.086, -5.633, 19.951], [-8.097, -8.037, 19.951], [-6.788, -10.43, 19.944], [-6.786, -0.816, 19.948], [-2.782, -3.226, 19.949], [-6.786, -5.628, 19.954], [-2.787, -8.041, 19.934], [-9.406, -10.449, 19.942], [-1.382, -0.815, 19.946], [-5.393, -3.224, 19.956], [-9.406, -5.638, 19.946], [-5.389, -8.032, 19.944], [-6.093, -11.642, 22.068], [-6.094, -2.021, 22.081], [-2.08, -4.43, 22.069], [-6.091, -6.835, 22.082], [-10.101, -9.238, 22.069], [-11.408, -11.64, 22.063], [-3.391, -2.03, 22.078], [-7.399, -4.431, 22.088], [-3.386, -6.84, 22.069], [-7.398, -9.24, 22.088], [-8.794, -11.639, 22.082], [-0.776, -2.018, 22.07], [-4.785, -4.43, 22.08], [-8.789, -6.83, 22.084], [-4.786, -9.238, 22.066], [-8.094, -0.815, 24.186], [-4.082, -3.233, 24.208], [-8.096, -5.631, 24.226], [-4.09, -8.031, 24.196], [-8.101, -10.439, 24.221], [-2.784, -0.824, 24.197], [-6.793, -3.232, 24.22], [-2.786, -5.641, 24.199], [-6.796, -8.036, 24.238], [-10.81, -10.437, 24.193], [-5.393, -0.816, 24.213], [-1.369, -3.226, 24.206], [-5.383, -5.624, 24.216], [-9.401, -8.036, 24.214], [-5.395, -10.426, 24.202]]}}, {"contact_face": "(010)", "contact_strains_percent": [-1.0, -4.3], "area_angstrom2": 96.5, "formula": "As54Ga48Si51Ti30", "electron_barrier_eV": 0.78, "hole_barrier_eV": 0.45, "interface_energy_J_per_m2": 1.3, "rough_electron_barriers_at_the_semiconductors_upper_and_lower_faces_from_the_field_in_its_middle_eV": [0.66, 0.89], "k_mesh": [4, 2, 1], "largest_force_eV_per_angstrom": 0.091, "relaxation_settled": true, "thickest_mixed_layer_angstrom": 0.0, "contact_atoms": 81, "contact_atoms_over_3.6_angstrom_from_the_semiconductors": 44, "structure_from_the_learned_potential": {"lattice_angstrom": [[-8.019, 0.0, 0.0], [-4.01, -12.029, 0.0], [5.959, 6.001, 35.632]], "species": ["Si", "Si", "Si", "Si", "Si", "Ti", "Ti", "Ti", "Ti", "Ti", "Si", "Si", "Si", "Si", "Si", "Si", "Si", "Si", "Si", "Ti", "Ti", "Ti", "Ti", "Ti", "As", "As", "As", "As", "As", "Ga", "Ga", "Ga", "Ga", "Ga", "Ga", "As", "As", "As", "As", "As", "As", "Ga", "Ga", "Ga", "Ga", "Ga", "Ga", "As", "As", "As", "As", "As", "As", "Ga", "Ga", "Ga", "Ga", "Ga", "Ga", "As", "As", "As", "As", "As", "As", "Ga", "Ga", "Ga", "Ga", "Ga", "Ga", "As", "As", "As", "As", "As", "As", "Ga", "Ga", "Ga", "Ga", "Ga", "Ga", "As", "As", "As", "As", "As", "As", "Ga", "Ga", "Ga", "Ga", "Ga", "Ga", "As", "As", "As", "As", "As", "As", "Ga", "Ga", "Ga", "Ga", "Ga", "Ga", "As", "As", "As", "As", "As", "As", "Ga", "Ga", "Ga", "Ga", "Ga", "Ga", "As", "As", "As", "As", "As", "As", "As", "Si", "Si", "Ti", "Ti", "Ti", "Ti", "Ti", "Si", "Si", "Si", "Si", "Si", "Si", "Si", "Si", "Si", "Si", "Ti", "Ti", "Ti", "Ti", "Ti", "Si", "Si", "Si", "Si", "Si", "Si", "Si", "Si", "Si", "Si", "Ti", "Ti", "Ti", "Ti", "Ti", "Si", "Si", "Si", "Si", "Si", "Si", "Si", "Si", "Si", "Si", "Ti", "Ti", "Ti", "Ti", "Ti", "Si", "Si", "Si", "Si", "Si"], "cartesian_positions_angstrom": [[-8.008, -9.679, -14.86], [-3.947, -7.294, -14.844], [-7.942, -4.887, -14.834], [-3.929, -2.472, -14.759], [-8.007, -0.08, -14.784], [-4.053, -0.066, -14.19], [-7.959, -7.281, -14.143], [-7.918, -2.482, -14.142], [-3.942, -4.898, -14.095], [-3.953, -9.69, -14.087], [-6.012, -10.806, -13.598], [-1.92, -3.737, -13.412], [-5.947, -6.089, -13.409], [-9.953, -8.506, -13.327], [-5.977, -1.278, -13.042], [-9.944, -6.102, -12.921], [-5.954, -8.486, -12.909], [-5.929, -3.685, -12.853], [-10.033, -10.906, -12.759], [-0.189, -0.114, -12.115], [-7.954, -9.686, -12.081], [-3.816, -2.462, -12.046], [-3.939, -7.312, -12.058], [-7.922, -4.951, -12.044], [-2.877, -0.046, -11.862], [-8.845, -2.613, -11.576], [-7.822, -7.296, -11.325], [-4.017, -4.931, -11.272], [-4.073, -9.758, -11.239], [-9.911, -5.998, -10.071], [-9.645, -10.082, -10.048], [-5.447, -1.981, -10.034], [-6.4, -10.011, -9.921], [-5.973, -6.017, -9.919], [-2.574, -2.082, -9.693], [-10.015, -8.035, -8.615], [-6.101, -3.95, -8.583], [-5.981, -0.026, -8.592], [-6.016, -12.032, -8.49], [-5.941, -8.003, -8.468], [-2.005, -4.109, -8.435], [-8.017, -7.962, -7.13], [-7.987, -0.014, -7.132], [-4.074, -4.075, -7.1], [-8.028, -12.026, -7.077], [-3.938, -8.021, -7.086], [-8.024, -3.996, -7.052], [-8.017, -6.006, -5.656], [-8.014, -1.988, -5.667], [-4.016, -6.038, -5.65], [-4.02, -2.032, -5.687], [-8.024, -9.991, -5.693], [-3.993, -10.041, -5.689], [-6.015, -10.024, -4.253], [-6.015, -6.015, -4.253], [-10.024, -10.024, -4.253], [-10.024, -6.015, -4.253], [-2.005, -2.005, -4.253], [-6.015, -2.005, -4.253], [-6.015, -8.019, -2.835], [-6.015, -4.01, -2.835], [-10.024, -8.019, -2.835], [-2.005, -4.01, -2.835], [-2.005, 0.0, -2.835], [-6.015, 0.0, -2.835], [-4.01, -12.029, -1.418], [-4.01, -8.019, -1.418], [-8.019, -12.029, -1.418], [-8.019, -8.019, -1.418], [-8.019, -4.01, -1.418], [-4.01, -4.01, -1.418], [-4.01, -10.024, 0.0], [-4.01, -6.015, 0.0], [-8.019, -10.024, 0.0], [-8.019, -6.015, 0.0], [-8.019, -2.005, 0.0], [-4.01, -2.005, 0.0], [-6.015, -2.005, 1.418], [-10.024, -10.024, 1.418], [-2.005, -2.005, 1.418], [-6.015, -10.024, 1.418], [-6.015, -6.015, 1.418], [-2.005, -6.015, 1.418], [-10.024, -12.029, 2.835], [-10.024, -8.019, 2.835], [-6.015, -12.029, 2.835], [-6.015, -8.019, 2.835], [-6.015, -4.01, 2.835], [-2.005, -4.01, 2.835], [-4.01, -4.01, 4.253], [-8.019, -12.029, 4.253], [-8.019, -4.01, 4.253], [-4.01, -12.029, 4.253], [-4.01, -8.019, 4.253], [-8.019, -8.019, 4.253], [-4.018, -2.0, 5.675], [-8.027, -10.024, 5.67], [-8.011, -1.998, 5.674], [-4.009, -10.027, 5.67], [-4.012, -6.02, 5.685], [-8.018, -6.019, 5.686], [-2.004, -1.988, 7.071], [-6.019, -10.009, 7.075], [-10.028, -10.037, 7.094], [-10.026, -6.033, 7.103], [-6.016, -1.976, 7.109], [-6.015, -6.019, 7.113], [-1.991, -3.991, 8.488], [-6.024, -12.01, 8.495], [-6.007, -3.988, 8.51], [-10.044, -8.057, 8.532], [-6.022, -8.041, 8.534], [-10.029, -12.01, 8.562], [-3.985, -4.008, 9.898], [-8.018, -4.03, 9.911], [-8.041, -8.052, 9.945], [-4.057, -11.98, 9.94], [-7.988, -12.0, 9.953], [-4.021, -8.036, 9.97], [-8.11, -6.036, 11.35], [-3.924, -5.976, 11.35], [-8.195, -2.019, 11.364], [-3.819, -2.023, 11.412], [-3.978, -10.006, 11.518], [-8.068, -10.006, 11.536], [-6.039, -1.209, 12.452], [-6.016, -6.115, 12.553], [-5.996, -11.04, 12.593], [-1.967, -1.406, 13.196], [-10.054, -10.843, 13.2], [-10.034, -6.065, 13.212], [-6.0, -8.598, 13.239], [-6.035, -3.623, 13.287], [-3.971, -7.369, 14.077], [-8.062, -4.832, 14.114], [-0.025, -0.078, 14.109], [-8.057, -9.682, 14.186], [-3.967, -2.543, 14.187], [-3.988, -0.089, 14.407], [-8.053, -7.286, 14.439], [-3.99, -4.926, 14.481], [-3.988, -9.724, 14.556], [-8.049, -2.475, 14.599], [-6.024, -6.097, 15.267], [-6.004, -1.295, 15.276], [-6.022, -10.897, 15.318], [-10.026, -8.503, 15.381], [-2.013, -3.703, 15.381], [-6.017, -3.698, 16.03], [-2.017, -1.278, 16.037], [-10.009, -10.928, 16.026], [-6.027, -8.493, 16.012], [-10.033, -6.103, 16.057], [-8.014, -4.9, 16.662], [-4.022, -2.489, 16.705], [-8.015, -0.085, 16.66], [-8.015, -9.706, 16.721], [-4.03, -7.303, 16.654], [-8.028, -7.304, 17.341], [-4.028, -4.898, 17.34], [-8.026, -2.489, 17.356], [-4.006, -0.084, 17.338], [-4.0, -9.708, 17.358], [-6.024, -6.106, 18.155], [-2.023, -3.697, 18.138], [-6.016, -1.286, 18.134], [-6.006, -10.911, 18.138], [-10.026, -8.501, 18.172], [-6.026, -3.697, 18.687], [-2.009, -1.29, 18.689], [-10.009, -10.909, 18.698], [-6.004, -8.505, 18.685], [-10.056, -6.103, 18.676], [-4.023, -2.487, 19.474], [-8.011, -0.09, 19.456], [-8.003, -9.694, 19.492], [-4.021, -7.302, 19.535], [-8.046, -4.908, 19.435], [-4.063, -4.885, 20.185], [-8.023, -2.499, 20.149], [-4.003, -0.082, 20.148], [-3.981, -9.721, 20.189], [-8.037, -7.294, 20.172]]}, "structure_relaxed_in_r2scan": {"lattice_angstrom": [[-8.019, 0.0, 0.0], [-4.01, -12.029, 0.0], [5.98, 5.995, 35.668]], "species": ["Si", "Si", "Si", "Si", "Si", "Ti", "Ti", "Ti", "Ti", "Ti", "Si", "Si", "Si", "Si", "Si", "Si", "Si", "Si", "Si", "Ti", "Ti", "Ti", "Ti", "Ti", "As", "As", "As", "As", "As", "Ga", "Ga", "Ga", "Ga", "Ga", "Ga", "As", "As", "As", "As", "As", "As", "Ga", "Ga", "Ga", "Ga", "Ga", "Ga", "As", "As", "As", "As", "As", "As", "Ga", "Ga", "Ga", "Ga", "Ga", "Ga", "As", "As", "As", "As", "As", "As", "Ga", "Ga", "Ga", "Ga", "Ga", "Ga", "As", "As", "As", "As", "As", "As", "Ga", "Ga", "Ga", "Ga", "Ga", "Ga", "As", "As", "As", "As", "As", "As", "Ga", "Ga", "Ga", "Ga", "Ga", "Ga", "As", "As", "As", "As", "As", "As", "Ga", "Ga", "Ga", "Ga", "Ga", "Ga", "As", "As", "As", "As", "As", "As", "Ga", "Ga", "Ga", "Ga", "Ga", "Ga", "As", "As", "As", "As", "As", "As", "As", "Si", "Si", "Ti", "Ti", "Ti", "Ti", "Ti", "Si", "Si", "Si", "Si", "Si", "Si", "Si", "Si", "Si", "Si", "Ti", "Ti", "Ti", "Ti", "Ti", "Si", "Si", "Si", "Si", "Si", "Si", "Si", "Si", "Si", "Si", "Ti", "Ti", "Ti", "Ti", "Ti", "Si", "Si", "Si", "Si", "Si", "Si", "Si", "Si", "Si", "Si", "Ti", "Ti", "Ti", "Ti", "Ti", "Si", "Si", "Si", "Si", "Si"], "cartesian_positions_angstrom": [[-8.02, -9.674, -14.853], [-3.97, -7.287, -14.857], [-7.952, -4.874, -14.837], [-3.94, -2.461, -14.77], [-8.022, -0.071, -14.814], [-4.039, -0.06, -14.178], [-7.972, -7.273, -14.124], [-7.936, -2.47, -14.147], [-3.959, -4.897, -14.071], [-3.963, -9.684, -14.081], [-6.041, -10.77, -13.613], [-1.932, -3.724, -13.463], [-5.973, -6.06, -13.483], [-9.965, -8.508, -13.422], [-5.985, -1.258, -13.225], [-9.951, -6.092, -12.987], [-5.971, -8.461, -12.869], [-5.949, -3.649, -12.794], [-10.03, -10.902, -12.745], [-0.22, -0.088, -12.164], [-7.982, -9.643, -12.13], [-3.805, -2.463, -12.068], [-3.927, -7.316, -12.137], [-7.947, -4.922, -12.096], [-2.901, -0.033, -11.864], [-8.88, -2.576, -11.587], [-7.952, -7.242, -11.291], [-3.948, -4.99, -11.249], [-4.062, -9.735, -11.224], [-9.949, -6.024, -9.95], [-9.645, -10.058, -10.081], [-5.403, -2.045, -10.011], [-6.414, -9.959, -9.987], [-5.982, -6.014, -9.984], [-2.558, -2.096, -9.688], [-10.043, -8.069, -8.541], [-6.063, -3.986, -8.549], [-5.98, -0.03, -8.622], [-6.024, -12.008, -8.526], [-5.965, -7.99, -8.479], [-1.972, -4.099, -8.388], [-8.023, -7.961, -7.119], [-7.99, -0.012, -7.164], [-4.052, -4.093, -7.071], [-8.027, -12.022, -7.095], [-3.983, -8.042, -7.068], [-7.983, -3.991, -7.022], [-8.013, -6.008, -5.644], [-8.012, -1.971, -5.668], [-4.014, -6.054, -5.636], [-4.017, -2.025, -5.688], [-8.024, -9.998, -5.688], [-3.999, -10.059, -5.684], [-6.015, -10.024, -4.253], [-6.015, -6.015, -4.253], [-10.024, -10.024, -4.253], [-10.024, -6.015, -4.253], [-2.005, -2.005, -4.253], [-6.015, -2.005, -4.253], [-6.015, -8.019, -2.835], [-6.015, -4.01, -2.835], [-10.024, -8.019, -2.835], [-2.005, -4.01, -2.835], [-2.005, 0.0, -2.835], [-6.015, 0.0, -2.835], [-4.01, -12.029, -1.418], [-4.01, -8.019, -1.418], [-8.019, -12.029, -1.418], [-8.019, -8.019, -1.418], [-8.019, -4.01, -1.418], [-4.01, -4.01, -1.418], [-4.01, -10.024, 0.0], [-4.01, -6.015, 0.0], [-8.019, -10.024, 0.0], [-8.019, -6.015, 0.0], [-8.019, -2.005, 0.0], [-4.01, -2.005, 0.0], [-6.015, -2.005, 1.418], [-10.024, -10.024, 1.418], [-2.005, -2.005, 1.418], [-6.015, -10.024, 1.418], [-6.015, -6.015, 1.418], [-2.005, -6.015, 1.418], [-10.024, -12.029, 2.835], [-10.024, -8.019, 2.835], [-6.015, -12.029, 2.835], [-6.015, -8.019, 2.835], [-6.015, -4.01, 2.835], [-2.005, -4.01, 2.835], [-4.01, -4.01, 4.253], [-8.019, -12.029, 4.253], [-8.019, -4.01, 4.253], [-4.01, -12.029, 4.253], [-4.01, -8.019, 4.253], [-8.019, -8.019, 4.253], [-4.018, -2.004, 5.672], [-8.024, -10.024, 5.667], [-8.012, -2.005, 5.664], [-4.012, -10.023, 5.66], [-4.01, -6.02, 5.687], [-8.018, -6.019, 5.687], [-2.0, -2.001, 7.062], [-6.014, -10.009, 7.07], [-10.032, -10.04, 7.074], [-10.024, -6.039, 7.113], [-6.022, -2.003, 7.097], [-6.014, -6.025, 7.114], [-1.989, -3.991, 8.494], [-6.008, -12.017, 8.464], [-6.004, -4.004, 8.522], [-10.041, -8.074, 8.527], [-6.02, -8.042, 8.535], [-10.053, -12.026, 8.513], [-3.986, -4.017, 9.918], [-8.01, -4.045, 9.928], [-8.031, -8.068, 9.948], [-4.051, -12.002, 9.941], [-8.008, -12.024, 9.869], [-4.025, -8.049, 9.972], [-8.142, -6.054, 11.347], [-3.871, -6.006, 11.34], [-8.174, -2.025, 11.386], [-3.783, -1.986, 11.36], [-3.993, -10.035, 11.521], [-8.103, -10.078, 11.473], [-5.99, -1.195, 12.464], [-6.0, -6.09, 12.55], [-6.053, -11.03, 12.587], [-1.964, -1.428, 13.186], [-10.063, -10.814, 13.197], [-10.026, -6.079, 13.222], [-6.017, -8.565, 13.299], [-6.026, -3.617, 13.315], [-3.952, -7.388, 14.077], [-8.072, -4.81, 14.106], [-0.037, -0.07, 14.045], [-8.086, -9.662, 14.18], [-3.94, -2.552, 14.191], [-3.98, -0.082, 14.457], [-8.072, -7.28, 14.516], [-3.966, -4.93, 14.544], [-3.971, -9.718, 14.632], [-8.059, -2.472, 14.671], [-6.024, -6.092, 15.245], [-5.999, -1.297, 15.248], [-6.026, -10.874, 15.3], [-10.028, -8.493, 15.414], [-2.008, -3.7, 15.398], [-6.018, -3.691, 16.043], [-2.009, -1.272, 16.021], [-10.014, -10.921, 16.036], [-6.021, -8.484, 16.039], [-10.026, -6.096, 16.053], [-8.029, -4.884, 16.681], [-4.007, -2.494, 16.72], [-8.016, -0.08, 16.648], [-8.017, -9.69, 16.732], [-4.008, -7.307, 16.681], [-8.024, -7.292, 17.356], [-4.021, -4.894, 17.366], [-8.03, -2.483, 17.394], [-3.998, -0.078, 17.328], [-3.995, -9.708, 17.399], [-6.024, -6.096, 18.125], [-2.019, -3.692, 18.135], [-6.003, -1.282, 18.096], [-6.011, -10.903, 18.116], [-10.013, -8.498, 18.17], [-6.024, -3.687, 18.723], [-2.013, -1.283, 18.707], [-9.999, -10.905, 18.714], [-6.004, -8.498, 18.719], [-10.048, -6.099, 18.713], [-4.013, -2.487, 19.483], [-8.007, -0.086, 19.432], [-8.0, -9.691, 19.505], [-4.02, -7.298, 19.537], [-8.043, -4.897, 19.454], [-4.045, -4.885, 20.148], [-8.032, -2.484, 20.135], [-3.994, -0.079, 20.105], [-3.971, -9.719, 20.188], [-8.034, -7.293, 20.152]]}}], "notes_on_the_results": {"notes": ["in cells 1, 2 and 4 the two interfaces together are rich in the semiconductor's anions, as the search could choose among a face's endings and add atoms; a real contact with fewer to draw on could have another barrier", "the chemical potentials given are in the middle of the range that the two crystals allow; the search could add or remove atoms at those, as if from a reservoir, and the interface energy includes what that gained; had the two crystals been their only source, with pure elements left over, the same cells would give about 1.7 J/m², or less if those elements reacted in turn", "the calculated gap is 0.2 to 0.4 eV narrower than the measured one"]}, "run_times": ["structure search with the learned potential PET-MAD, 8 runs (134 to 219 atoms): 594 to 1,118 s each on 16 vCPUs (AMD EPYC, Intel Xeon).", "r²SCAN relaxation in our DFT code, 4 runs (183 to 219 atoms): 278 to 577 s each on 16 vCPUs (AMD EPYC, Intel Xeon).", "r²SCAN single point in our DFT code (189 atoms): 551 s on 60 vCPUs (Intel Xeon).", "r²SCAN single point in our DFT code, 2 runs (210 to 219 atoms): 122 to 130 s each on 60 vCPUs (AMD EPYC).", "r²SCAN single point in our DFT code (183 atoms): 243 s on 16 vCPUs (Intel Xeon)."]}